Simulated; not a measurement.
{"formula": "C5H9N2O8Sm", "space_group": "C222_1", "property": "refractive index and optical absorption", "method": {"name": "r²SCAN+rVV10 by independent particles, moved to HSE06's gap, without excitons, local fields, phonons or spin–orbit coupling", "program": "our DFT code"}, "notes": ["The 4f electrons of Sm are held in the core, so every transition from or to them is missing, and the real crystal can absorb light below these onsets.", "The onsets share the error of HSE06's gap. In our tests on 19 crystals other than halides to which it gave over 6 eV, HSE06 missed the measured gap, mostly an edge of absorption, by 0.65 eV on average, and was usually too narrow.", "Coordinates of k are in the reciprocal axes of the conventional cell.", "The remaining notes are on the crystal's structure and ground state.", "Sm is calculated as trivalent, with its 4f electrons held in the core, so their moment and levels are left out. Its PAW file is pslibrary's, regenerated with an added f projector that was set by agreement with VASP.", "Sm's empty 4f level may really lie below the conduction band, and narrow the gap.", "The gap in r²SCAN+rVV10 is usually too narrow, unless a real 4f level lies inside it."], "structure": {"cell": {"a": 6.688, "b": 18.752, "c": 8.468}, "sites": [["N", "8c", 0.1383, 0.0606, 0.1672], ["H", "4a", 0.7391, 0, 0], ["H", "4b", 0, 0.151, 0.25], ["H", "4b", 0, 0.8164, 0.25], ["H", "8c", 0.1562, 0.0066, 0.1725], ["H", "8c", 0.1783, 0.2121, 0.4595], ["H", "8c", 0.2341, 0.0907, 0.1014], ["Sm", "4b", 0, 0.3569, 0.25], ["C", "4a", 0.5739, 0, 0], ["C", "4b", 0, 0.0929, 0.25], ["C", "4b", 0, 0.8752, 0.25], ["C", "8c", 0.2236, 0.2578, 0.5339], ["O", "8c", 0.0157, 0.4496, 0.4337], ["O", "8c", 0.1631, 0.0935, 0.725], ["O", "8c", 0.1774, 0.319, 0.4867], ["O", "8c", 0.1823, 0.2548, 0.1589]], "relaxed_in": "r²SCAN+rVV10", "starting_structure": "a measured one from the Crystallography Open Database"}, "values": {"refractive_index_at_long_wavelengths": 1.58, "electronic_permittivity": 2.49, "refractive_index_at_589_nm": 1.59, "refractive_index_at_589_nm_by_polarisation": {"along a": 1.6, "along b": 1.62, "along c": 1.56}, "birefringence_at_long_wavelengths": 0.064, "birefringence_at_589_nm": 0.066, "abbe_number": 50, "onset_of_direct_absorption_at_1_per_μm_eV": 6.47, "onset_above_band_gap_eV": 0.08, "onset_of_direct_absorption_at_10_per_μm_eV": 6.78, "direct_absorption_at_589_nm_per_μm": 0, "efficiency_of_an_ideal_solar_cell_0.5_μm_thick_by_direct_absorption_percent": 0.0}, "ground_state": {"method": "r²SCAN+rVV10", "program": "our DFT code", "energy_above_hull_meV_per_atom": 131, "magnetic_order_without_4f_moments": "none"}, "notes_on_the_results": {"notes": ["Every transition is moved up by 1.31 eV, which makes the least direct gap 6.44 eV, as in HSE06. The band gap in HSE06 is 6.39 eV, and without phonons nothing is absorbed between the two.", "The transition across r²SCAN+rVV10's least direct gap, at a point near k = (0.28, 0.08, 0), is weak: its Kane energy 2|p|²/m is 0.07 eV, as a mean over polarisations (0.00 along a, 0.01 along b and 0.22 along c). The first transition at that point whose mean Kane energy is 1 eV or more lies 0.79 eV higher.", "Some polarisation reaches 1 per μm at 6.44 eV, and at 6.60 eV all of them do, a spread of 0.15 eV. By axis, it is first reached at 6.60 eV along a, 6.56 eV along b and 6.44 eV along c.", "Up to 13 eV, the mean ε₂, smoothed by 0.1 eV, has peaks of 2.7 at 7.2 eV, 2.8 at 7.8 eV and 2.8 at 10.7 eV."], "on_the_method": {"known_error": "We have no test with 4f electrons held in the core, and in our tests on 54 other crystals with direct gaps over 1.2 eV, it missed the refractive index measured below the gap by 3% on average."}}, "run_times": {"this_property": ["Our DFT code, HSE06 single point with band energies (50 atoms, 15 k-points, bands at 6 k-points): 5.0 min on 16 vCPUs (AMD EPYC).", "Our DFT code, r²SCAN+rVV10 single point with independent-particle optics, 2 runs (50 atoms, 36 k-points): 23 s (1 k-point for the optics, 94 empty bands) and 3.9 min (136 empty bands, k·p interpolation between the k-points) on 16 vCPUs (AMD EPYC).", "Together these used 2.5 vCPU-hours."]}}